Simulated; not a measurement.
{"reaction": "TiCl2(OiPr)2 → TiCl(OiPr)2 + Cl", "what": "Loss of Cl from dichlorodiisopropoxotitanium as a radical, in the gas", "ligands": {"OiPr": "isopropoxo"}, "about": "Each species is calculated as one uncharged molecule in vacuum, in its lowest form found, whatever its form in a real solid, liquid or vapour. Molecules are chosen to fill series, and some have never been made.", "series": ["Loss of Cl from MCl2(OiPr)2 as a radical, in the gas", "Loss of Cl from TiCl2Z2 as a radical, in the gas", "Loss of Cl from TiClₙ(OiPr)₄₋ₙ as a radical, in the gas"], "method": {"program": "The DFT code, in Gaussian basis sets, with all electrons and scalar relativity (X2C).", "structures": "Shapes, conformers and spins were searched with the learned potential OrbMol-v2. The lowest few of each spin were then relaxed in PBE0-D3(BJ), which also gave the harmonic vibrations. That used x2c-TZVPPall on C and H, and the energies' basis on other atoms.", "energies": "Single points on those structures, each with a search for lower electronic states, in x2c-TZVPPall (quadruple zeta from K on) with added diffuse functions, and with no counterpoise correction. Open shells are unrestricted, and so is a singlet where that lowers it. Each species has the spin that is lowest in ωB97M-V, which is the main method. ωB97M(2) is a double hybrid. Its second-order term can fail badly for a partly filled d shell, above all in the first row.", "CCSD(T)": "On restricted Hartree–Fock orbitals, in x2c-TZVPPall, plus MP2's change on going to x2c-QZVPPall with added diffuse functions. Hf to Hg instead have cc-pwCVTZ-PP and cc-pwCVQZ-PP, with core potentials. The valence is correlated, with any shells just under it, and the rest is frozen. It isn't extrapolated to a complete basis.", "thermal_terms": "An ideal gas at 1 bar, of rigid rotors with PBE0-D3(BJ)'s unscaled harmonic vibrations. The entropy of modes under about 100 cm⁻¹ is damped by Grimme's formula. Only one conformer counts, so entropies and free energies of floppy molecules are rough. All the methods share these terms, and the spin–orbit shift.", "charges_and_bond_orders": "Intrinsic charges and spin populations come from the DFT code's own form of intrinsic atomic orbitals, and bond orders are Wiberg–Mayer indices in similar orbitals.", "spin_orbit_coupling": "Only degenerate radicals' first-order lowering is counted, from their PBE0 orbitals, or for a free atom from the DFT code's built-in PBE atom."}, "check_against_measurements": "On 30 measured transition metals' bond enthalpies (nearly all to F, Cl or methyl, and none of them to Zr or Hf), ωB97M-V is off by a mean of 18 kJ/mol (4.8%), and passes the marks that were set beforehand. Its changes between like molecules are 23% off, and 47 of the 49 clear ones have the right sign. The other methods' mean errors are PBE0-D3(BJ) 3.7%, r²SCAN-D4 6.2%, ωB97M(2) 5.3%, CCSD(T) 3.8% on 25. CCSD(T)'s leaves out 1 case with a free Cu atom or opposed spins, withheld by a rule made after this check showed that such values can be far off.", "check_of_the_search": "Of 139 random reactions that were searched again, with 2.5 times the effort and other random starts, 0 of 263 species and 2 of 32 saddles came out over 4 kJ/mol lower. The largest fall in a barrier was 41 kJ/mol (13%). The reaction enthalpies moved by a mean of 0.1 kJ/mol (0.04%). That leaves out 1 whose repeat hadn't ended.", "products_less_reactants": {"enthalpy_at_298_K_kJ_per_mol": {"ωB97M-V": 392.7, "PBE0-D3(BJ)": 404.7, "r²SCAN-D4": 434.2, "ωB97M(2)": 411.4, "CCSD(T)": 408.8}, "agreement": "The 5 values agree on its sign. They span 41 kJ/mol, or 11% of ωB97M-V's.", "its_parts_kJ_per_mol": {"ωB97M-V electronic energy": 399.6, "spin–orbit shift": -3.7, "PBE0-D3(BJ) zero-point energy": -5.9, "heating to 298 K": 2.6}, "PBE0-D3(BJ)_entropy_at_298_K_J_per_mol_K": 147, "ωB97M-V_Gibbs_energy_at_1_bar_kJ_per_mol": {"298 K": 349, "500 K": 319, "700 K": 288}, "D3(BJ)_dispersion's_part_of_PBE0's_value_kJ_per_mol": 13.7}, "the_broken_bond_in_PBE0-D3(BJ)": {"ligand": "Cl", "distances_Å": {"Ti–Cl": 2.219}, "bond_order": 0.9, "relaxed_force_constant_N_per_m": 224, "ligand's_intrinsic_charge_e": -0.42, "ligand's_Bader_charge_e": -0.62, "electronic_energy_to_part_the_unrelaxed_fragments_kJ_per_mol": 455, "their_relaxation_afterwards_kJ_per_mol": {"the rest": -43, "the ligand": 0}}, "ceilings_on_the_rate": {"method": "A rough ceiling, as no path was searched: the equilibrium constant, times the rate at which the two products would rejoin if every collision of hard spheres 5 Å across did so, and at most kT/h. A barrier to rejoining, a change of spin or the need to line up makes the real rate lower, perhaps by powers of ten. It's the forward rate alone, in the high-pressure limit, so a small molecule at a reactor's pressure can be far slower, and a surface far faster. The rates aren't checked against measurements, and an error of 10 kJ/mol changes one 8-fold at 300 °C. The methods share their entropies, whose error can be tenfold too, and isn't in the spread.", "200 °C": {"log10_of_the_rate_per_s": {"ωB97M-V": -25.8, "PBE0-D3(BJ)": -27.1, "r²SCAN-D4": -30.3, "ωB97M(2)": -27.8, "CCSD(T)": -27.5}, "spread_across_methods_in_powers_of_ten": 4.6, "in_ωB97M-V": {"set_by": "the products' parting", "ΔH_kJ_per_mol": 393, "log10_of_the_prefactor_of_exp(−ΔH/RT)_per_s": 17.6}}, "300 °C": {"log10_of_the_rate_per_s": {"ωB97M-V": -18.2, "PBE0-D3(BJ)": -19.3, "r²SCAN-D4": -22.0, "ωB97M(2)": -19.9, "CCSD(T)": -19.7}, "spread_across_methods_in_powers_of_ten": 3.8, "in_ωB97M-V": {"set_by": "the products' parting", "ΔH_kJ_per_mol": 393, "log10_of_the_prefactor_of_exp(−ΔH/RT)_per_s": 17.6}}, "400 °C": {"log10_of_the_rate_per_s": {"ωB97M-V": -12.9, "PBE0-D3(BJ)": -13.9, "r²SCAN-D4": -16.1, "ωB97M(2)": -14.4, "CCSD(T)": -14.2}, "spread_across_methods_in_powers_of_ten": 3.2, "in_ωB97M-V": {"set_by": "the products' parting", "ΔH_kJ_per_mol": 393, "log10_of_the_prefactor_of_exp(−ΔH/RT)_per_s": 17.5}}}, "species": [{"species": "TiCl2(OiPr)2", "name": "dichlorodiisopropoxotitanium", "formula": "C6H14Cl2O2Ti", "spin": "singlet", "starts_relaxed": {"by the learned potential": 32, "by DFT, until clearly higher": 3}, "in_PBE0-D3(BJ)": {"bonds_to_the_centre": [{"ligand": "Cl", "count": 2, "distances_Å": {"Ti–Cl": 2.219}, "bond_order": 0.9, "relaxed_force_constant_N_per_m": 224, "ligand's_intrinsic_charge_e": -0.42}, {"ligand": "OiPr", "count": 1, "distances_Å": {"Ti–O": 1.748}, "bond_order": 1.13, "relaxed_force_constant_N_per_m": 401, "ligand's_intrinsic_charge_e": -0.25}, {"ligand": "OiPr", "count": 1, "distances_Å": {"Ti–O": 1.734}, "bond_order": 1.16, "relaxed_force_constant_N_per_m": 472, "ligand's_intrinsic_charge_e": -0.24}], "angles_degrees": {"Cl–Ti–Cl": [112], "Cl–Ti–O": [107, 109, 110], "O–Ti–O": [110]}, "centre's_charge_e": {"intrinsic": 1.34, "Bader": 2.21}, "dipole_moment_D": 5.22, "highest_filled_level_eV": -8.41, "orbital_gap_eV": 6.42, "zero_point_energy_kJ_per_mol": 524.3, "entropy_at_298_K_J_per_mol_K": 539, "strongest_harmonic_infrared_bands_[cm⁻¹,km/mol]": [[489, 179], [1044, 186], [1069, 128], [1159, 414], [1207, 403]], "atoms_Å": "Ti 0.000 0.000 0.000; Cl 2.189 0.303 -0.198; Cl -1.030 1.850 0.665; C -0.337 -2.731 -2.380; C -1.221 -1.501 -2.366; C -2.629 -1.791 -1.892; O -0.641 -0.511 -1.544; H -0.288 -3.171 -1.382; H -0.737 -3.479 -3.067; H 0.674 -2.474 -2.696; H -1.259 -1.071 -3.373; H -2.609 -2.210 -0.883; H -3.225 -0.878 -1.876; H -3.112 -2.510 -2.555; C 1.145 -3.017 1.961; C -0.181 -2.302 2.113; C -1.373 -3.216 1.920; O -0.246 -1.246 1.181; H 1.973 -2.316 2.067; H 1.213 -3.485 0.977; H 1.243 -3.793 2.722; H -0.236 -1.841 3.105; H -1.333 -3.692 0.938; H -1.372 -3.999 2.679; H -2.305 -2.657 2.001"}}, {"species": "TiCl(OiPr)2", "name": "chlorodiisopropoxotitanium", "formula": "C6H14ClO2Ti", "spin": "doublet", "⟨S²⟩_in_ωB97M-V": 0.752, "starts_relaxed": {"by the learned potential": 32, "by DFT, until clearly higher": 3}, "in_PBE0-D3(BJ)": {"bonds_to_the_centre": [{"ligand": "Cl", "count": 1, "distances_Å": {"Ti–Cl": 2.249}, "bond_order": 0.8, "relaxed_force_constant_N_per_m": 205, "ligand's_intrinsic_charge_e": -0.52}, {"ligand": "OiPr", "count": 2, "distances_Å": {"Ti–O": 1.77}, "bond_order": 1.04, "relaxed_force_constant_N_per_m": 418, "ligand's_intrinsic_charge_e": -0.35}], "angles_degrees": {"Cl–Ti–O": [121], "O–Ti–O": [119]}, "centre's_charge_e": {"intrinsic": 1.22, "Bader": 1.88}, "centre's_intrinsic_spin_population": 1.07, "dipole_moment_D": 4.16, "highest_filled_level_eV": -5.92, "orbital_gap_eV": 4.59, "zero_point_energy_kJ_per_mol": 518.4, "entropy_at_298_K_J_per_mol_K": 521, "strongest_harmonic_infrared_bands_[cm⁻¹,km/mol]": [[1061, 282], [1176, 316], [1195, 287], [1224, 301], [3131, 98]], "atoms_Å": "Ti 0.000 0.000 0.000; Cl 2.120 0.659 -0.361; C -3.493 -0.550 -1.497; C -2.288 0.063 -2.182; C -1.871 -0.707 -3.419; O -1.211 0.122 -1.285; H -3.756 0.016 -0.602; H -3.276 -1.579 -1.204; H -4.355 -0.557 -2.167; H -2.526 1.094 -2.469; H -2.678 -0.719 -4.154; H -0.992 -0.252 -3.875; H -1.629 -1.739 -3.156; C -0.429 -2.697 2.849; C -1.048 -1.325 2.671; C -2.553 -1.385 2.507; O -0.474 -0.696 1.557; H -0.656 -3.327 1.986; H 0.654 -2.619 2.946; H -0.824 -3.182 3.744; H -0.808 -0.710 3.548; H -3.020 -1.829 3.388; H -2.813 -1.991 1.636; H -2.965 -0.384 2.366"}}, {"species": "Cl", "name": "chlorine atom", "formula": "Cl", "smiles": "[Cl]", "spin": "doublet", "⟨S²⟩_in_ωB97M-V": 0.752}], "run_times": ["search over shapes, conformers and spins, with the learned potential OrbMol-v2, 2 runs (24 to 25 atoms): 114 to 225 s each on 4 vCPUs (AMD EPYC).", "PBE0-D3(BJ) relaxations and vibrations, in the DFT code (25 atoms): 380 s on 16 vCPUs (AMD EPYC).", "single points in four functionals, with PBE0's charges and bond orders, in the DFT code (25 atoms): 183 s on 16 vCPUs (AMD EPYC).", "PBE0-D3(BJ) relaxations and vibrations, in the DFT code (24 atoms): 1,150 s on 8 vCPUs (AMD EPYC).", "single points in four functionals, with PBE0's charges and bond orders, in the DFT code (24 atoms): 400 s on 8 vCPUs (AMD EPYC).", "PBE0-D3(BJ) relaxations and vibrations, in the DFT code (1 atoms): 5 s on 4 vCPUs (Intel Xeon).", "single points in four functionals, with PBE0's charges and bond orders, in the DFT code (1 atoms): 7 s on 4 vCPUs (Intel Xeon).", "CCSD(T) in a triple-zeta basis, and MP2 in a quadruple-zeta one, in the DFT code, 2 runs (24 to 25 atoms): 46 to 89 s each on one H200.", "CCSD(T) in a triple-zeta basis, and MP2 in a quadruple-zeta one, in the DFT code (1 atoms): 4 s on 4 vCPUs (AMD EPYC).", "PBE0-D3(BJ) single points of the two unrelaxed fragments, in the DFT code (24 atoms): 27 s on 8 vCPUs (AMD EPYC)."]}